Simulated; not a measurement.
{"series": "The resistivity of foreign atoms on the Al site 2b of Al2Ti", "what_changes": "the foreign element", "about": "These values are gathered from the members' own records, and the series may have further members that aren't given here. A pair of members is compared in the methods that have both. The methods disagree on it if two put it in opposite orders, each by more than any stated margin, and it's otherwise too close to tell if one is within that margin. Signs are counted likewise. A percentage is null where the mean size is within the margin. Agreement between methods doesn't show that they're right.", "quantities": [{"quantity": "the added resistivity in the dilute limit, in µΩ·cm per at.%, as a mean over directions", "methods_and_checks": ["The cold residual resistivity of a lone relaxed defect, by plane-wave PAW DFT, with no spin–orbit coupling. This method passed its lab check on elemental metals. The main method differed from the measured residual resistivities of 67 solutes and vacancies, in 12 elemental metals, by 30% on average, where our limit for passing is 35%. The 6 vacancies were off by a factor of 1.6 on average (5 too high), and the 12 solutes in cobalt by a factor of 1.6 on average (11 too low). The worst was a magnetic solute, too low by a factor of 4.9 in r²SCAN, but within a quarter in three other functionals. The main method differed from 6 less certain values, among them Ru's only two, by a factor of 2.3 on average. We found no measurement for Rh, Ir or a compound."], "members": [{"member": "C begun on the Al site 2b, with a host atom displaced", "note": "A host atom has moved 2.60 Å from its site, so the name says only how the defect began, and the method is less reliable for it.", "r²SCAN": 67.8, "PBEsol": 69.9, "RPBE": 69.7, "LAK": 66.3}, {"member": "N bound to a vacancy on the Al site 2b", "r²SCAN": 22.2, "PBEsol": 23.0, "RPBE": 23.3, "LAK": 22.7}, {"member": "O bound to a vacancy on the Al site 2b", "r²SCAN": 31.7, "PBEsol": 32.7, "RPBE": 33.2, "LAK": 32.4}, {"member": "Cl", "r²SCAN": 30.7, "PBEsol": 32.1, "RPBE": 31.9, "LAK": 29.8}], "agreement": {"margin": 0.1, "all methods": {"on_each_member's_sign": {"agree": 4, "disagree": 0}, "on_each_pair's_order": {"agree": 6, "disagree": 0}}, "PBEsol against r²SCAN": {"on_each_member's_sign": {"agree": 4, "disagree": 0}, "on_each_pair's_order": {"agree": 6, "disagree": 0}, "mean_difference": 1.33, "mean_absolute_difference_as_percent_of_the_mean_size": 3.5, "mean_absolute_difference_in_changes_between_members_as_percent_of_their_mean_size": 3.1}, "RPBE against r²SCAN": {"on_each_member's_sign": {"agree": 4, "disagree": 0}, "on_each_pair's_order": {"agree": 6, "disagree": 0}, "mean_difference": 1.43, "mean_absolute_difference_as_percent_of_the_mean_size": 3.7, "mean_absolute_difference_in_changes_between_members_as_percent_of_their_mean_size": 2.0}, "LAK against r²SCAN": {"on_each_member's_sign": {"agree": 4, "disagree": 0}, "on_each_pair's_order": {"agree": 6, "disagree": 0}, "mean_difference": -0.3, "mean_absolute_difference_as_percent_of_the_mean_size": 2.4, "mean_absolute_difference_in_changes_between_members_as_percent_of_their_mean_size": 5.8}}}]}